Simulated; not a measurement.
{"formula": "AuSnIrSe3", "space_group": "Cmcm", "property": "phonon spectrum", "method": {"name": "harmonic phonons by finite displacements in r²SCAN", "program": "Our DFT code for the forces and phonopy 4.13 for the interpolation, with our own scripts for the force constants and sums", "known_error": "In our tests of r²SCAN, 11 of 136 crystals with a measured structure had an imaginary mode, and in 7 crystals whose lowest mode was at 20i to 73i cm⁻¹, VASP's lay within 9 cm⁻¹ of it."}, "notes": ["The force constants are from frozen waves at 6 distinct wavevectors, on a superlattice that is at least 7 Å across. The softest waves were calculated again with more k-points.", "The electrons are smeared by 0.15 eV, which weakens any anomaly that comes from the Fermi surface.", "The zone's boundary is listed only where a wave doubles the cell.", "In a metal an imaginary mode can depend on the functional: in our test on a compound without moments, one of about 70i cm⁻¹ in r²SCAN was a real 75 in PBEsol.", "The k-points can move a metal's low modes far: in our tests a denser mesh raised one by half in one metal, and made a large imaginary one real in another.", "The dispersion's lines are in the reciprocal axes of the conventional cell, and run from Γ up to the wave that doubles the primitive cell. A point with * is interpolated, which is least sure for the lowest branches, and can make a real mode imaginary. On a superlattice under 10 Å across, a low mode with * can be off by half or more, as one was in our test of HfVGe. A mode with * that lies below the lowest calculated one may be the interpolation's own error.", "A negative frequency is an imaginary one.", "Wavevectors q are in the reciprocal axes of the conventional cell. After ≡ comes the shortest equivalent one.", "The values leave out spin–orbit coupling."], "caution": "Some of these results are doubtful; see the notes after them.", "structure": {"cell": {"a": 3.79, "b": 15.283, "c": 9.627}, "sites": [["Au", "4c", 0, 0.3065, 0.25], ["Sn", "4c", 0, 0.6759, 0.25], ["Ir", "4a", 0, 0, 0], ["Se", "4c", 0, 0.0457, 0.25], ["Se", "8f", 0, 0.3935, 0.0241]], "relaxed_in": "r²SCAN", "starting_structure": "a calculated one from the Open Quantum Materials Database"}, "values": {"has_imaginary_modes": true, "most_imaginary_frequency_cm-1": -14, "most_imaginary_at": "q = (1, 0, 1/2) ≡ (0, 1, 1/2)", "highest_frequency_cm-1": 248, "optical_frequencies_at_gamma_cm-1": [29, 39, 50, 51, 53, 67, 73, 79, 86, 89, 95, 97, 112, 127, 152, 154, 161, 165, 170, 175, 177, 186, 191, 204, 208, 214, 214, 215, 221, 224, 226, 227, 248], "frequencies_at_zone_boundary_cm-1": {"q = (1, 0, 1/2) ≡ (0, 1, 1/2)": [-14, -14, 26, 26, 51, 51, 52, 52, 79, 79, 81, 81, 91, 91, 98, 98, 137, 137, 159, 159, 163, 163, 177, 177, 193, 193, 204, 204, 210, 210, 217, 217, 221, 221, 237, 237], "q = (1, 0, 0) ≡ (0, 1, 0)": [16, 22, 29, 36, 44, 44, 51, 57, 60, 67, 80, 83, 87, 90, 93, 115, 124, 148, 156, 161, 162, 163, 176, 179, 190, 192, 205, 208, 212, 214, 214, 219, 221, 225, 228, 248], "q = (0, 0, 1/2)": [26, 26, 32, 32, 47, 47, 47, 47, 63, 63, 86, 86, 91, 91, 104, 104, 140, 140, 158, 158, 165, 165, 176, 176, 190, 190, 202, 202, 214, 214, 217, 217, 224, 224, 237, 237], "q = (1/2, 1/2, 0)": [26, 27, 52, 55, 61, 66, 68, 84, 85, 89, 99, 103, 108, 114, 118, 143, 149, 154, 155, 161, 178, 180, 183, 187, 188, 192, 199, 200, 201, 202, 211, 211, 215, 218, 221, 237], "q = (1/2, 1/2, 1/2)": [27, 27, 56, 56, 63, 63, 73, 73, 86, 86, 102, 102, 110, 110, 135, 135, 153, 153, 156, 156, 177, 177, 188, 188, 190, 190, 200, 200, 204, 204, 207, 207, 219, 219, 223, 223]}, "dispersion_cm-1": {"(ζ, 0, 0)": {"ζ = 0": [0, 0, 0, 29, 39, 50, 51, 53, 67, 73, 79, 86, 89, 95, 97, 112, 127, 152, 154, 161, 165, 170, 175, 177, 186, 191, 204, 208, 214, 214, 215, 221, 224, 226, 227, 248], "ζ = 1/2*": [26, 27, 52, 55, 62, 66, 69, 84, 85, 89, 97, 103, 109, 114, 118, 144, 149, 155, 155, 161, 177, 181, 183, 185, 188, 195, 199, 201, 201, 202, 211, 211, 217, 217, 220, 237], "ζ = 3/4*": [-17, 32, 40, 53, 59, 61, 63, 66, 86, 88, 89, 90, 99, 108, 115, 119, 122, 143, 165, 166, 168, 171, 172, 180, 192, 196, 198, 198, 208, 210, 217, 217, 220, 221, 221, 242], "ζ = 1": [16, 22, 29, 36, 44, 44, 51, 57, 60, 67, 80, 83, 87, 90, 93, 115, 124, 148, 156, 161, 162, 163, 176, 179, 190, 192, 205, 208, 212, 214, 214, 219, 221, 225, 228, 248]}, "(0, ζ, 0)": {"ζ = 0": [0, 0, 0, 29, 39, 50, 51, 53, 67, 73, 79, 86, 89, 95, 97, 112, 127, 152, 154, 161, 165, 170, 175, 177, 186, 191, 204, 208, 214, 214, 215, 221, 224, 226, 227, 248], "ζ = 1/2*": [8, 16, 28, 31, 40, 46, 47, 53, 67, 72, 80, 86, 86, 92, 94, 113, 127, 149, 155, 160, 164, 166, 176, 177, 189, 190, 208, 209, 211, 213, 214, 220, 222, 226, 227, 248], "ζ = 1": [16, 22, 29, 36, 44, 44, 51, 57, 60, 67, 80, 83, 87, 90, 93, 115, 124, 148, 156, 161, 162, 163, 176, 179, 190, 192, 205, 208, 212, 214, 214, 219, 221, 225, 228, 248]}, "(0, 0, ζ)": {"ζ = 0": [0, 0, 0, 29, 39, 50, 51, 53, 67, 73, 79, 86, 89, 95, 97, 112, 127, 152, 154, 161, 165, 170, 175, 177, 186, 191, 204, 208, 214, 214, 215, 221, 224, 226, 227, 248], "ζ = 1/4*": [15, 16, 29, 33, 40, 46, 51, 52, 59, 71, 82, 88, 88, 95, 98, 110, 131, 148, 156, 160, 164, 168, 176, 177, 188, 192, 203, 205, 213, 214, 215, 222, 223, 224, 230, 245], "ζ = 1/2": [26, 26, 32, 32, 47, 47, 47, 47, 63, 63, 86, 86, 91, 91, 104, 104, 140, 140, 158, 158, 165, 165, 176, 176, 190, 190, 202, 202, 214, 214, 217, 217, 224, 224, 237, 237]}}, "density_of_states": {"bin_width_cm-1": 20, "percent_of_modes": [2, 5, 8, 8, 11, 7, 5, 6, 12, 11, 16, 7, 1], "percent_imaginary": 0.8}, "mean_frequency_cm-1": null, "zero_point_energy_meV_per_atom": null, "vibrational_entropy_J_per_K_mol_atoms": null, "isochoric_heat_capacity_J_per_K_mol_atoms": null}, "ground_state": {"method": "r²SCAN", "program": "our DFT code", "energy_above_hull_meV_per_atom": 116, "magnetic_order": "none"}, "notes_on_the_results": {"notes": ["There are imaginary modes at 1 of the 6 wavevectors that were calculated. The lowest calculated mode is 14i cm⁻¹ at q = (1, 0, 1/2) ≡ (0, 1, 1/2). It has 32% of its kinetic energy on Au, 27% on Se, 26% on Sn and 15% on Ir. Sn moves furthest. So the crystal, as calculated, would probably distort at 0 K, unless zero-point motion prevents it. Heat can make such a structure stable, which harmonic phonons can't show.", "The sums over the modes don't count as values, since they need every mode to be real. With every imaginary mode, which is 0.8% of all, taken as a real one of the same size, the sums over the zone give a mean frequency of 139 cm⁻¹, a zero-point energy of 25.8 meV per atom, and at 298 K an entropy of 39.9 and a heat capacity of 23.8 J/(K·mol of atoms)."]}, "run_times": {"this_property": ["Our DFT code, r²SCAN single point, 72 runs: from 37 s (12 atoms, 256 k-points) to 5.8 min (24 atoms, 256 k-points) on 16 vCPUs (Intel Xeon), summing to 2.6 h.", "phonopy, phonon spectrum and thermal properties from given force constants (12 atoms): 2 s on 4 vCPUs (AMD EPYC).", "phonopy, phonon density of states from given force constants (12 atoms): 2 s on 4 vCPUs (AMD EPYC).", "phonopy, phonon dispersion from given force constants (12 atoms): 2 s on 4 vCPUs (AMD EPYC).", "Together these used 42 vCPU-hours."]}}